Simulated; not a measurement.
{"formula": "La2RuN3", "space_group": "Immm", "property": "relaxed structure and formation energy", "method": {"name": "r²SCAN", "program": "dft", "known_error": "On compounds other than oxides and halides in our tests, it missed measured formation enthalpies by 0.06 eV per atom and volumes by 1.6% on average. Its competing phases and elements may have used any of our builds. Put on one zero, their energies agreed within 0.13 meV per atom in nine of ten, but about one magnetic run in fifty ended in another state."}, "notes": ["A learned potential took the relaxation's first steps, and DFT finished it. No distortion of lower symmetry was looked for, except any that an order of spins or orbitals brings, so the crystal may be unstable against one.", "The hull is built from a list of measured and predicted phases of these elements, in the same method. Most of those were relaxed by a learned potential and then loosely by DFT, which in a few left the potential's cell as it was.", "In our tests the cohesive energies of 22 transition metals missed by 0.4 eV per atom on average, and a compound carries its elements' errors in proportion.", "A label such as N1 counts that element's sites, in the structure's order.", "The formation energy is relative to double hcp La, hcp Ru and N₂ molecules.", "Our list of phases has no other structure of this formula, so none was compared.", "The calculation leaves out spin–orbit coupling, which is strong on Ru, and can change or remove the moments, and with them the order and any gap.", "r²SCAN can give a metal moments that are too large, or that the real one lacks, and can choose the wrong order."], "caution": "Some of these results are doubtful; see the notes after them.", "structure": {"cell": {"a": 3.694, "b": 3.88, "c": 13.013}, "sites": [["La", "4i", 0, 0, 0.3519], ["Ru", "2a", 0, 0, 0], ["N", "2d", 0.5, 0, 0.5], ["N", "4i", 0, 0, 0.1606]], "relaxed_in": "r²SCAN", "before_relaxation": {"source": "a calculated one, made by putting other elements into a structure from the Materials Project or the Crystallography Open Database and relaxing it with the learned potential PET-OMat", "space_group": "Immm", "cell": {"a": 3.669, "b": 3.815, "c": 13.257}, "sites": [["La", "4i", 0, 0, 0.3499], ["Ru", "2a", 0, 0, 0], ["N", "2d", 0.5, 0, 0.5], ["N", "4i", 0, 0, 0.1626]]}}, "values": {"formation_energy_eV_per_atom": -1.11, "energy_above_hull_meV_per_atom": 0, "cohesive_energy_eV_per_atom": 5.86, "band_gap_eV": 0.0, "states_at_fermi_level_per_eV_per_atom": 0.03, "unenhanced_sommerfeld_coefficient_mJ_per_K2_per_mol_of_atoms": 0.07, "density_g_per_cm3": 7.49, "volume_Å3_per_atom": 15.54, "magnetic_order": "antiferromagnetic", "kind_of_order_is_decided_in_this_method": true, "net_moment_μB_per_formula_unit": 0.0, "dimensions_of_bonding": 3, "is_polar": false, "nearest_neighbours_Å": {"Ru–N": 1.94, "La–N": 2.49}, "neighbours": {"La": "7 N (1 at 2.49, 2 at 2.67 and 4 at 2.68 Å), 4 Ru at 3.30 Å and 9 La at 3.69 to 3.88 Å", "Ru": "4 N (2 at 1.94 and 2 at 2.09 Å) and 8 La at 3.30 Å", "N1": "2 Ru at 1.94 Å (180° apart) and 4 La at 2.67 Å", "N2": "1 Ru at 2.09 Å and 5 La (1 at 2.49 and 4 at 2.68 Å)"}, "shortest_distances_of_other_pairs_Å": {"Ru–Ru": 3.69}, "lowest_mixture_of_other_formulas": [{"formula": "LaRuN2", "space_group": "P4/mmm", "share_of_atoms": 0.667, "formation_energy_eV_per_atom": -0.853, "structure_is_from": "our own calculations"}, {"formula": "LaN", "space_group": "I4mm", "share_of_atoms": 0.333, "formation_energy_eV_per_atom": -1.531, "structure_is_from": "our own calculations"}], "energy_above_that_mixture_meV_per_atom": -31}, "notes_on_the_results": {"notes": ["The states at the Fermi level are averaged over about 0.1 eV. Its bands overlap so little that this average may be what gives it most of them, so they and the Sommerfeld coefficient are only rough.", "Through its 7 N, La shares faces with 2 La, edges with 7 La and 4 Ru, and corners with 6 La and 1 Ru. Through its 4 N, Ru shares edges with 8 La, and corners with 2 La and 2 Ru (Ru–N–Ru 180°).", "The LaN in the mixture lies 12 meV per atom below a measured form, which is in space group Fm-3m (COD 1537959).", "The relaxed crystal is itself among the listed phases, one from OQMD.", "It has no gap, as the valence and conduction bands overlap, by at least 0.03 eV.", "Its bands, in r²SCAN, touch or overlap only slightly, and that functional can close a real gap."]}, "run_times": {"relaxation_and_ground_state": ["r²SCAN single point, 6 runs (6 atoms): from 6 s (100 k-points, spin-polarised) to 15 s (480 k-points, spin-polarised, light settings) on 4 vCPUs, summing to 65 s.", "r²SCAN single point, 9 runs (spin-polarised): from 12 s (12 atoms, 240 k-points, light settings) to 25 s (12 atoms, 504 k-points) on 16 vCPUs, summing to 2.4 min.", "r²SCAN relaxation (6 atoms, 392 k-points, spin-polarised, 8 steps): 30 s on 4 vCPUs (AMD EPYC 9R45).", "r²SCAN relaxation, 4 runs (spin-polarised): from 14 s to 20 s (both of those: 6 atoms, 1,125 k-points, 6 steps) on 16 vCPUs (AMD EPYC), summing to 63 s.", "r²SCAN single point with band energies, 3 runs (12 atoms, 504 k-points, spin-polarised): from 26 s (bands at 35 k-points) to 40 s (bands at 331 k-points) on 16 vCPUs (AMD EPYC), summing to 93 s.", "Together these used 86 vCPU-minutes."]}}